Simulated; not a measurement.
{"formula": "ZrNbO4F", "space_group": "P222_1", "property": "Seebeck coefficient against doping and temperature", "of": {"carriers": "holes"}, "method": {"name": "Boltzmann equation at a constant relaxation time, on r²SCAN's bands with spin–orbit coupling", "program": "The DFT code and BoltzTraP2 26.3.1", "known_error": "In our only tests with gaps over 1 eV in r²SCAN, on three oxides and TiCoSb, whose gaps reach 2.2 eV, it fell short of all 14 measured coefficients, typically by a third."}, "notes": ["BoltzTraP2 interpolated the bands from 167 k-points that symmetry leaves distinct, and misses further points near the edges by about 1 meV.", "Each mass is that of one parabolic band with as many holes and the same conductivity or Seebeck coefficient.", "The values without an axis are for grains of all orientations side by side.", "While one sign of carrier conducts, the coefficient depends on how the relaxation time changes with energy, and not on its length. The second set of values has scattering in proportion to the density of states, which in doped crystals missed measurements by more, nearly always falling short, and sometimes had the wrong sign.", "Doping only moves the Fermi level in the static crystal's bands, which is crude at 10²¹ per cm³. Phonon drag and polarons are left out, and whether the crystal can be so doped or so heated isn't calculated.", "The remaining notes are on the crystal's structure and ground state.", "In a wide-gap oxide of Ti, V, Nb, Ta, Mo or W, the gap in r²SCAN is typically 0 to 15% below the measured edge of absorption, by our tests."], "caution": "Some of these results are doubtful; see the notes after them.", "structure": {"cell": {"a": 4.147, "b": 6.215, "c": 7.241}, "sites": [["Zr", "2c", 0, 0.4548, 0.25], ["Nb", "2a", 0.9051, 0, 0], ["O", "2a", 0.4809, 0, 0], ["O", "2c", 0, 0.1103, 0.25], ["O", "4e", 0.0151, 0.3097, 0.5554], ["F", "2d", 0.5, 0.4361, 0.25]], "relaxed_in": "r²SCAN", "starting_structure": "a calculated one, made by putting other elements into a structure from the Materials Project or the Crystallography Open Database and relaxing it with the learned potential PET-OMat"}, "values": {"net_doping_per_cm3": [1e+18, 1e+19, 1e+20, 1e+21], "seebeck_coefficient_microvolt_per_K": {"300 K": [636, 439, 250, 109], "600 K": [749, 551, 355, 175], "900 K": [802, 604, 407, 216]}, "seebeck_coefficient_with_scattering_by_density_of_states_microvolt_per_K": {"300 K": [557, 360, 173, 60], "600 K": [671, 473, 279, 121], "900 K": [738, 540, 344, 166]}, "seebeck_coefficient_by_axis_microvolt_per_K": {"a": {"300 K": [655, 458, 270, 121], "600 K": [767, 568, 372, 186], "900 K": [814, 616, 418, 224]}, "b": {"300 K": [611, 414, 224, 86], "600 K": [721, 522, 328, 156], "900 K": [781, 583, 386, 200]}, "c": {"300 K": [672, 475, 287, 119], "600 K": [767, 568, 371, 178], "900 K": [811, 612, 414, 219]}}, "conductivity_over_relaxation_time_1e18_per_ohm_m_s": {"300 K": [0.013, 0.13, 1.3, 12], "600 K": [0.012, 0.12, 1.2, 12], "900 K": [0.011, 0.11, 1.1, 11]}, "conductivity_over_relaxation_time_by_axis_1e18_per_ohm_m_s": {"a": {"300 K": [0.017, 0.17, 1.7, 19], "600 K": [0.018, 0.18, 1.8, 19], "900 K": [0.018, 0.18, 1.8, 18]}, "b": {"300 K": [0.019, 0.19, 1.8, 13], "600 K": [0.014, 0.14, 1.4, 11], "900 K": [0.011, 0.11, 1.1, 10]}, "c": {"300 K": [0.0042, 0.042, 0.43, 5.4], "600 K": [0.0048, 0.048, 0.49, 5.0], "900 K": [0.0047, 0.047, 0.47, 4.7]}}, "fermi_level_below_the_valence_band_top_eV": {"300 K": [-0.12, -0.06, 0.0, 0.11], "600 K": [-0.31, -0.19, -0.07, 0.08], "900 K": [-0.52, -0.34, -0.16, 0.04]}, "conductivity_mass_in_electron_masses": {"300 K": [2.1, 2.1, 2.1, 2.3], "600 K": [2.3, 2.3, 2.3, 2.4], "900 K": [2.5, 2.5, 2.5, 2.6]}, "seebeck_mass_in_electron_masses": {"300 K": [3.0, 3.0, 3.2, 4.0], "600 K": [3.6, 3.6, 3.7, 3.8], "900 K": [3.6, 3.7, 3.7, 3.7]}, "highest_power_factor_over_relaxation_time_1e10_W_per_m_K2_s": {"300 K": 15, "600 K": 36, "900 K": 51}, "doping_at_that_power_factor_per_cm3": {"300 K": 1e+21, "600 K": 1e+21, "900 K": 1e+21}, "seebeck_coefficient_at_that_power_factor_microvolt_per_K": {"300 K": 109, "600 K": 175, "900 K": 216}, "gap_of_these_bands_eV": 3.58}, "ground_state": {"method": "r²SCAN", "program": "dft", "energy_above_hull_meV_per_atom": 37, "magnetic_order": "none"}, "notes_on_the_results": {"notes": ["The bands have a gap of 3.58 eV, against a gap of 3.60 eV without spin–orbit coupling.", "Within 0.3 eV of their top, the valence bands have maxima at the zone-boundary point k = (0.5, 0, 0) (one valley), at the zone-boundary point k = (0.5, 0, 0) (one valley, 0.06 eV lower), at the zone-boundary point k = (0.5, 0, 0.5) (one valley, 0.09 eV lower) and at a point near k = (0.5, 0, 0.22) (2 valleys, in one spin–orbit branch, 0.18 eV lower). Here k is in the reciprocal axes of the conventional cell. Valleys with a barrier of under 15 meV between them count as one. Where the coupling parts the spins, a valley that is named for a point may lie beside it.", "The highest power factor is sought among the dopings of 10¹⁷ to 10²¹ per cm³ that give the coefficient the carriers' own sign, and leave the Fermi level within 0.5 eV of the gap. At 300, 600 and 900 K it is still rising at one of those limits."]}, "run_times": {"this_property": ["r²SCAN+SOC single point with band energies, 3 runs (14 atoms, 48 k-points): from 20 s (bands at 48 k-points) to 60 s (bands at 151 k-points) on 16 vCPUs (Intel Xeon), summing to 1.7 min.", "BoltzTraP2, band interpolation and Boltzmann transport (14 atoms, 28 bands, 167 irreducible k-points): 8 s on 4 vCPUs (Intel Xeon).", "BoltzTraP2, band interpolation and search for valleys (14 atoms, 28 bands, 167 irreducible k-points): 3 s on 4 vCPUs (Intel Xeon).", "Together these used 28 vCPU-minutes."]}}